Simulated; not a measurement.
{"formula": "SbO2", "space_group": "Pna2_1", "property": "relaxed structure and ground state", "method": {"name": "PBE", "program": "VASP 6.6.1", "in_general": "The crystal is relaxed with density functional theory in VASP, a plane-wave PAW code, using PBE, a GGA functional, with spin. DFT starts from a learned potential's guess (PET-MAD or PET-OMat) where that lies near the starting structure, and from the starting structure too where the guess goes far. A few collinear magnetic orders are tried wherever a moment survives, and the relaxation keeps the starting symmetry unless such an order lowers it. All this is at 0 K, for perfectly ordered crystals, without zero-point energy, spin–orbit coupling, a Hubbard U or long-range dispersion forces. VASP gives the energies, forces and stresses, and our own optimiser moves the atoms and the cell, with the stress corrected for the finite cutoff.", "caveats": ["This is the usual orthorhombic Sb₂O₄. An early report has it as cubic."]}, "structure": {"cell": {"a": 5.571, "b": 4.912, "c": 11.979}, "sites": [["Sb", "4a", 0.0172, 0.0386, 0], ["Sb", "4a", 0.1336, 0.501, 0.2488], ["O", "4a", 0.0832, 0.7893, 0.8088], ["O", "4a", 0.1581, 0.6674, 0.4059], ["O", "4a", 0.1383, 0.2832, 0.6886], ["O", "4a", 0.1805, 0.338, 0.0944]], "relaxed_in": "PBE", "starting_structure": "a measured one from the Crystallography Open Database", "before_relaxation": {"space_group": "Pna2_1", "cell": {"a": 5.434, "b": 4.809, "c": 11.779}, "sites": [["Sb", "4a", 0.0225, 0.0358, 0], ["Sb", "4a", 0.1273, 0.5008, 0.2483], ["O", "4a", 0.0822, 0.7979, 0.8052], ["O", "4a", 0.1482, 0.668, 0.4076], ["O", "4a", 0.1512, 0.2946, 0.6912], ["O", "4a", 0.1825, 0.3428, 0.0952]]}}, "values": {"volume_Å3_per_atom": 13.66, "density_g_per_cm3": 6.23, "formation_energy_eV_per_atom": -1.301, "band_gap_eV": 1.91, "least_direct_gap_eV": 1.91, "magnetic_order": "none"}, "measured": ["Measured at an unlisted temperature: a = 5.434 Å, b = 4.809 Å and c = 11.779 Å (Amador et al., Inorganic Chemistry, 1988; COD 9012516). The relaxed volume is 6.5% larger. In the measured cell, the relaxed fractional coordinates put every atom within 0.10 Å of its measured place."], "notes_on_the_results": {"notes": ["Relaxed SbO₂: space group Pna2_1, 24 atoms in the primitive cell, 13.66 Å³ per atom, 6.23 g/cm³", "Neighbours: Sb1 has 6 O (4 at 2.07 to 2.27 and 2 at 2.62 to 2.89 Å) [1 more O at 3.22 Å]. Sb2 has 6 O at 1.98 to 2.06 Å [SbO₆ octahedron, angles 80 to 100°]. O1 has 3 Sb (1 at 2.00, 1 at 2.02 and 1 at 2.62 Å, the nearest two 135° apart). O2 has 3 Sb (1 at 2.06, 1 at 2.08 and 1 at 2.22 Å). O3 has 3 Sb (1 at 1.98, 1 at 2.01 and 1 at 2.89 Å, the nearest two 136° apart). O4 has 3 Sb (1 at 2.03, 1 at 2.07 and 1 at 2.27 Å). The shortest Sb–Sb distance is 3.47 Å.", "Formation energy: −1.301 eV per atom, from rhombohedral Sb (space group R-3m) and O₂ molecules.", "Magnetism: no moments survive from a start with parallel spins.", "Band gap (PBE): 1.91 eV, direct, at a point near k = (0, 0, 0.22). The valence bands are as high at Γ, to within 0.01 eV. Here k is in the reciprocal axes of the conventional cell."]}, "run_times": {"this_calculation": ["VASP, PBE single point, 2 runs (24 atoms): 1.8 min (60 k-points) and 2.0 min (18 k-points, spin-polarised, light settings) on 32 vCPUs.", "The learned potential PET-OMat, finite-difference Hessian to precondition DFT's relaxation (24 atoms): 10 s on 4 vCPUs (Intel Xeon).", "VASP, PBE relaxation (24 atoms, 18 k-points, 3 steps): 2.5 min on 32 vCPUs (Intel Xeon).", "VASP, PBE single point with band energies (24 atoms, 24 k-points, bands at 83 k-points): 6.5 min on 32 vCPUs (Intel Xeon).", "Together these used 6.9 vCPU-hours."]}}